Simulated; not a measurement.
{"formula": "Ca2Cu4GeSb3", "space_group": "P-4m2", "property": "Bader charges", "method": {"name": "r²SCAN, with Bader's analysis of the density", "program": "our DFT code", "known_error": "In our tests on over 100 crystals, our DFT code's and VASP's mean charges of an element differed by 0.01 e in the median, and by about 0.3 e at most, in perchlorates, where our DFT code's match a calculation with all the electrons."}, "notes": ["Sites are numbered by element in the order of the structure's list, and are given only where an element's atoms differ by 0.05 e or more.", "A Bader charge is not an oxidation state: in a salt it's usually smaller, and in an alloy it also counts how the atoms share the space.", "Our own script averages the atoms' charges, and gives any maximum of the density on a bond between two like atoms of a non-metal or metalloid to those atoms.", "Electrons between the atoms, as in an electride, count as an atom's unless the density has a maximum there.", "The values leave out spin–orbit coupling."], "structure": {"cell": {"a": 4.313, "c": 10.925}, "sites": [["Ca", "2g", 0, 0.5, 0.2462], ["Cu", "1a", 0, 0, 0], ["Cu", "1b", 0.5, 0.5, 0], ["Cu", "2g", 0, 0.5, 0.6323], ["Ge", "1c", 0.5, 0.5, 0.5], ["Sb", "1d", 0, 0, 0.5], ["Sb", "2g", 0, 0.5, 0.8635]], "relaxed_in": "r²SCAN", "starting_structure": "a calculated one from the Alexandria database"}, "values": {"mean_charges_e": {"Ca": 1.44, "Cu": -0.16, "Ge": -0.31, "Sb": -0.64}, "charges_of_unlike_sites_e": {"Cu1": -0.05, "Cu2": -0.05, "Cu3": -0.27, "Sb1": -0.34, "Sb2": -0.79}, "mean_basin_volumes_Å3": {"Ca": 14.6, "Cu": 16.3, "Ge": 22.0, "Sb": 28.9}}, "ground_state": {"method": "r²SCAN", "program": "our DFT code", "energy_above_hull_meV_per_atom": 40, "magnetic_order": "none"}, "run_times": {"this_property": ["Our DFT code, r²SCAN single point with Bader charges (10 atoms, 432 k-points): 50 s on 4 vCPUs (AMD EPYC)."]}}